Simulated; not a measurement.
{"property": "binding energies and charge levels of a defect pair", "host": "4H-SiC", "formula": "SiC", "space_group": "P6_3mc", "defect": "Ti on a site of Si next to an interstitial O", "symbol": "Ti_Si–O_i", "method": "The defects' values and the gaps are calculated by DFT, and not measured. The main ones are the hybrid HSE06's, with r²SCAN's beside them where those were obtained. The program is the DFT code, a plane-wave PAW code, at 420 eV, with one mean-value k-point in each supercell. In every functional the cell is held at r²SCAN's lattice, and the host's sites and the distances between them are r²SCAN's. At each charge r²SCAN relaxed many starts in the small cell (sites, bonds made or broken, spins and random moves), and the best of those in the main cell. HSE06 then relaxed the best few at the charges that might be stable, with further starts where a carrier might settle on one atom. In the main cell the lowest states' energies add r²SCAN's change from that k-point to a 2×2×2 mesh. Charged cells have Kumagai and Oba's correction (Phys. Rev. B 89, 195205), by our own code, with the static permittivity. Band edges are the perfect crystal's in the same functional, a hybrid's from a coarse mesh plus r²SCAN's change to a fine one, and they aren't shifted to the measured gap. As a check of the size, r²SCAN's lowest structures were relaxed again in the large cell. There is no spin–orbit coupling, dispersion term or vibrational energy. Each run's spin is collinear and fixed. Open shells with no net spin were tried only on dangling bonds in a covalent crystal, or where some moments had turned over by themselves. Holes on separate anions were mostly tried only with parallel spins, so their net spin is undecided.", "known_error": "Against 60 measured levels of pairs, most of them in Si and none a deep one in an oxide, this method's HSE06 missed by 0.09 eV on average and by at most 0.42, so close levels or spins may be in the wrong order, and 14 of the 60 came out metastable or at or beyond a band's edge. Against 18 measured binding energies HSE06 missed by 0.21 eV on average and by at most 0.74, nearly always binding too strongly. Other functionals' values weren't checked against measurements. Levels in wide-gap oxides and nitrides are probably less sure, since they move with the share of exact exchange. The large cell moved about 95% of r²SCAN's levels and bindings by 0.09 eV or less, though it tends to move a layered host's further. Searching 61 defects again, with three times the random moves, found a lower state in HSE06 for 5 of them, by 0.2 to 0.5 eV, and at 7 of 183 stable charges.", "definitions": "The two parts are nearest neighbours of their kinds of site, and an interstitial lies beside its partner or on an atom beside it. A binding energy is the separate parts' energy less the pair's, so it's positive where they attract. At a fixed charge the parts share it in the cheapest way that their counted states allow, which may leave a hole (h⁺) or an electron (e⁻) to the crystal. At a given Fermi level each has its own stable charge, and electrons come and go at that level. A neutral defect is the lowest of its neutral state and its charged ones with their carriers given to the crystal, at the band's edge or self-trapped. Each charge has the lowest sites, shape and spin that were found for it, so a level may join states on unlike sites. Levels are thermodynamic. Stable charges, structures and unlabelled values are HSE06's. A level at or just beyond an edge is of a localised state, and may lie inside the real gap, above all where HSE06's is too narrow. Another functional's values are for the same charges, from its own valence band, and may lie outside its own gap. They're left out where no such state was obtained in it, or its lowest isn't counted. A state isn't counted if a carrier has over 30% of its weight spread on the far half of the atoms, so shallow, hydrogen-like levels are missing, and such a donor or acceptor shows as charged across the gap. Nor is one in which the host breaks down at an extreme charge, by joining its anions with more holes than the parts bring or by further atoms leaving their sites, though most that have a milder charge's shape do count, as do most pairs with v_O at +2. Such states weren't searched in full. A state's energy is its cell's less the perfect cell's, with its electrons exchanged at the valence band's top and no reservoir for its atoms. Its nearest atoms are in Å from its middle. An atom's moment is the spin in its share of the cell, which can be a neighbour's dangling bond's. A small v is a vacancy.", "notes_with_values_in_HSE06_unless_they_name_another_method": [], "band_gap_eV": {"HSE06": 3.14, "r2SCAN": 2.6}, "binding_energies": {"at_fixed_charge": [{"reaction": "Ti_Si(0) + O_i(+1) → Ti_Si–O_i(+1)", "binding_eV": {"HSE06": 0.85, "r2SCAN": 0.89, "r2SCAN_in_the_large_cell": 0.88}}, {"reaction": "Ti_Si(0) + O_i(0) → Ti_Si–O_i(0)", "binding_eV": {"HSE06": 1.15, "r2SCAN": 1.14, "r2SCAN_in_the_large_cell": 1.16}}, {"reaction": "Ti_Si(0) + O_i(-2) → Ti_Si–O_i(-2)", "binding_eV": {"HSE06": 1.01, "r2SCAN": 1.01, "r2SCAN_in_the_large_cell": 1.0}}], "by_fermi_level_in_HSE06": [{"fermi_level": "the valence band's top", "reaction": "Ti_Si(0) + O_i(+1) → Ti_Si–O_i(+1)", "binding_eV": {"HSE06": 0.85}}, {"fermi_level": "mid-gap", "reaction": "Ti_Si(0) + O_i(0) → Ti_Si–O_i(0)", "binding_eV": {"HSE06": 1.15}}, {"fermi_level": "the conduction band's bottom", "reaction": "Ti_Si(-1) + O_i(-2) → Ti_Si–O_i(-2) + e⁻", "binding_eV": {"HSE06": 0.88}}], "between_neutral_defects_in_HSE06": {"binding_eV": {"HSE06": 1.15}, "with_their_carriers_in_the_crystal": []}}, "stable_charges_in_HSE06": [1, 0, -2], "charge_transition_levels": [{"transition": "(+1/0)", "above_valence_band_eV": {"HSE06": 0.07, "r2SCAN": -0.19, "r2SCAN_in_the_large_cell": -0.19}, "below_conduction_band_in_HSE06_eV": 3.07}, {"transition": "(0/-2)", "above_valence_band_eV": {"HSE06": 2.57, "r2SCAN": 2.08, "r2SCAN_in_the_large_cell": 2.09}, "below_conduction_band_in_HSE06_eV": 0.57}], "levels_of_metastable_charges_between": [{"transition": "(0/-1)", "above_valence_band_eV": {"HSE06": 3.13, "r2SCAN": 2.7}, "below_conduction_band_in_HSE06_eV": 0.01}, {"transition": "(-1/-2)", "above_valence_band_eV": {"HSE06": 2.0, "r2SCAN": 1.46}, "below_conduction_band_in_HSE06_eV": 1.14}], "parts_alone": {"Ti_Si": {"stable_charges_in_HSE06": [0, -1], "charge_transition_levels": [{"transition": "(0/-1)", "above_valence_band_eV": {"HSE06": 3.02, "r2SCAN": 2.75, "r2SCAN_in_the_large_cell": 2.72}, "below_conduction_band_in_HSE06_eV": 0.12}]}, "O_i": {"stable_charges_in_HSE06": [1, 0, -2], "charge_transition_levels": [{"transition": "(+1/0)", "above_valence_band_eV": {"HSE06": 0.37, "r2SCAN": 0.06, "r2SCAN_in_the_large_cell": 0.1}, "below_conduction_band_in_HSE06_eV": 2.77}, {"transition": "(0/-2)", "above_valence_band_eV": {"HSE06": 2.49, "r2SCAN": 2.01, "r2SCAN_in_the_large_cell": 2.01}, "below_conduction_band_in_HSE06_eV": 0.65}], "levels_of_metastable_charges_between": [{"transition": "(-1/-2)", "above_valence_band_eV": {"HSE06": 1.64, "r2SCAN": 1.19}, "below_conduction_band_in_HSE06_eV": 1.5}]}}, "states": [{"method": "HSE06, with r²SCAN's change to the finer mesh in its energy", "charge": 4, "stable_for_fermi_levels_eV": null, "net_spin_μB": 0, "structure": "One Ti lies 0.93 Å from a 4-fold site of Si, with 1 O at 1.84 Å, 4 C at 1.98 to 2.14 Å and 3 Si at 2.56 Å. One O lies 0.91 Å from a 4-fold site of Si, with 1 C at 1.22 Å and 1 Ti at 1.84 Å. Those two atoms are 1.84 Å apart.", "energy_eV": {"HSE06": -2423.924}, "of_which_Kumagai_Oba_correction_eV": 2.756}, {"method": "HSE06, with r²SCAN's change to the finer mesh in its energy", "charge": 2, "stable_for_fermi_levels_eV": null, "net_spin_μB": 0, "structure": "One Ti lies 0.73 Å from a 4-fold site of Si, with 4 C at 1.95 to 2.25 Å, 1 O at 2.22 Å and 3 Si at 2.63 to 2.64 Å. One O lies 0.83 Å from a 4-fold site of C, with 1 C at 1.29 Å, 1 Si at 1.78 Å and 1 Ti at 2.22 Å. Those two atoms are 2.22 Å apart. Of the host's other atoms, these have drawn apart: Si–C from 1.89 to 2.56 Å.", "energy_eV": {"HSE06": -2426.293}, "of_which_Kumagai_Oba_correction_eV": 0.858}, {"method": "HSE06, with r²SCAN's change to the finer mesh in its energy", "charge": 1, "stable_for_fermi_levels_eV": [0.0, 0.07], "net_spin_μB": 1, "structure": "One Ti lies on a 4-fold site of Si, with 1 O at 1.93 Å and 5 C at 1.97 to 2.83 Å. One O lies 0.86 Å from a 4-fold site of C, with 1 C at 1.36 Å, 1 Si at 1.69 Å and 1 Ti at 1.93 Å. Those two atoms are 1.93 Å apart. Of the host's other atoms, these have drawn apart: Si–C from 1.89 to 2.67 Å. Its largest moments, in μB, are 0.55 on C and 0.14 on Ti.", "energy_eV": {"HSE06": -2426.436}, "of_which_Kumagai_Oba_correction_eV": 0.281, "nearest_atoms": ["Ti -0.32 -0.18 -0.89", "O 0.32 0.18 0.89", "C -0.77 -0.45 1.39", "Si 1.49 0.86 1.90", "C 1.33 -1.17 -1.33", "C -0.35 1.74 -1.33", "C -2.02 -1.17 -1.28", "C 2.84 -0.20 1.24", "C 1.25 2.55 1.24"], "next_state_found": {"method": "HSE06, with r²SCAN's change to the finer mesh in its energy", "higher_by_eV": {"HSE06": 0.03}, "net_spin_μB": 1, "structure": "One O lies 0.82 Å from a 4-fold site of C, with 1 C at 1.35 Å, 1 Si at 1.66 Å and 1 Ti at 1.90 Å. One Ti lies on a 4-fold site of Si, with 1 O at 1.90 Å and 4 C at 1.97 to 2.25 Å. Those two atoms are 1.90 Å apart. Of the host's other atoms, these have drawn apart: Si–C from 1.89 to 2.72 Å. Its largest moments, in μB, are 0.53 on C and 0.14 on Ti."}}, {"method": "HSE06, with r²SCAN's change to the finer mesh in its energy", "charge": 0, "stable_for_fermi_levels_eV": [0.07, 2.57], "net_spin_μB": 0, "structure": "One O lies 0.89 Å from a 4-fold site of C, with 1 C at 1.39 Å, 1 Si at 1.62 Å and 1 Ti at 1.90 Å. One Ti lies on a 4-fold site of Si, with 1 O at 1.90 Å and 4 C at 2.00 to 2.03 Å. Those two atoms are 1.90 Å apart. Of the host's other atoms, these have drawn apart: Si–C from 1.89 to 2.78 Å.", "energy_eV": {"HSE06": -2426.362}, "of_which_Kumagai_Oba_correction_eV": 0, "nearest_atoms": ["O 0.57 0.33 -0.68", "Ti -0.57 -0.33 0.68", "C 1.18 0.68 0.52", "Si 0.95 0.55 -2.24", "C -0.54 -2.21 -0.01", "C -2.18 0.63 -0.01", "C -0.52 -0.30 2.71", "C -0.61 -0.35 -2.64"], "next_state_found": {"method": "HSE06, with r²SCAN's change to the finer mesh in its energy", "higher_by_eV": {"HSE06": 0.07}, "net_spin_μB": 0, "structure": "One Ti lies on a 4-fold site of Si, with 1 O at 1.89 Å and 4 C at 2.00 to 2.03 Å. One O lies 0.89 Å from a 4-fold site of C, with 1 C at 1.39 Å, 1 Si at 1.64 Å and 1 Ti at 1.89 Å. Those two atoms are 1.89 Å apart. Of the host's other atoms, these have drawn apart: C–Si from 1.89 to 2.78 Å."}}, {"method": "HSE06, with r²SCAN's change to the finer mesh in its energy", "charge": -1, "stable_for_fermi_levels_eV": null, "net_spin_μB": 1, "structure": "One O lies 0.90 Å from a 4-fold site of C, with 1 C at 1.39 Å, 1 Si at 1.62 Å and 1 Ti at 1.94 Å. One Ti lies on a 4-fold site of Si, with 1 O at 1.94 Å and 4 C at 2.03 to 2.08 Å. Those two atoms are 1.94 Å apart. Of the host's other atoms, these have drawn apart: Si–C from 1.89 to 2.75 Å. Its largest moments, in μB, are 0.47 on Ti.", "energy_eV": {"HSE06": -2423.234}, "of_which_Kumagai_Oba_correction_eV": 0.038}, {"method": "HSE06, with r²SCAN's change to the finer mesh in its energy", "charge": -2, "stable_for_fermi_levels_eV": [2.57, 3.14], "net_spin_μB": 0, "structure": "One Ti lies on a 4-fold site of Si, with 1 O at 1.89 Å and 4 C at 2.05 to 2.10 Å. One O lies between the sites, with 3 Si at 1.77 to 1.80 Å, 1 Ti at 1.89 Å and 3 C at 2.29 to 2.31 Å. Those two atoms are 1.89 Å apart.", "energy_eV": {"HSE06": -2421.231}, "of_which_Kumagai_Oba_correction_eV": 0.406, "nearest_atoms": ["Ti 0.76 -0.44 -0.36", "O -0.76 0.44 0.36", "Si -0.73 0.42 2.13", "Si -2.21 -0.42 -0.27", "Si -0.74 2.12 -0.27", "C 0.87 1.49 -1.05", "C -0.85 -1.50 -1.05", "C 2.47 -1.42 -0.97", "C 0.90 -0.51 1.74", "C -2.37 -0.53 1.67", "C -0.72 2.31 1.67", "C -2.36 1.36 -1.02"], "next_state_found": {"method": "HSE06, with r²SCAN's change to the finer mesh in its energy", "higher_by_eV": {"HSE06": 0.13}, "net_spin_μB": 0, "structure": "One Ti lies on a 4-fold site of Si, with 1 O at 1.87 Å and 4 C at 2.06 Å. One O lies between the sites, with 3 Si at 1.79 Å, 1 Ti at 1.87 Å and 3 C at 2.30 Å. Those two atoms are 1.87 Å apart."}}, {"method": "HSE06, with r²SCAN's change to the finer mesh in its energy", "charge": -3, "stable_for_fermi_levels_eV": null, "net_spin_μB": 1, "structure": "One Ti lies on a 4-fold site of Si, with 1 O at 1.92 Å and 4 C at 2.08 to 2.15 Å. One O lies between the sites, with 3 Si at 1.76 to 1.78 Å, 1 Ti at 1.92 Å and 2 C at 2.29 Å. Those two atoms are 1.92 Å apart. Its largest moments, in μB, are 0.79 on Ti.", "energy_eV": {"HSE06": -2417.351}, "of_which_Kumagai_Oba_correction_eV": 1.103}], "search": {"charges_tried": [-4, -3, -2, -1, 0, 1, 2, 3, 4], "r2SCAN_relaxations_in_the_small_cell": 591, "r2SCAN_relaxations_in_the_main_cell": 58, "HSE06_relaxations": 23}, "host_crystal": {"lattice": "relaxed in r²SCAN", "primitive_cell_Å": ["3.0775 0.0000 0.0000", "-1.5388 2.6652 0.0000", "0.0000 0.0000 10.0765"], "atoms_Å": ["Si 0.0000 0.0000 10.0762", "Si 0.0000 0.0000 5.0380", "Si 0.0000 1.7768 2.5194", "Si 1.5388 0.8884 7.5577", "C 0.0000 0.0000 1.8885", "C 0.0000 0.0000 6.9268", "C 0.0000 1.7768 4.4143", "C 1.5388 0.8884 9.4526"], "static_permittivity_in_r2SCAN_xx_yy_zz": [9.7, 9.7, 10.4], "supercells": {"small": {"atoms": 96, "nearest_image_Å": 10.7}, "main": {"atoms": 160, "nearest_image_Å": 12.3, "matrix": [[0, 4, 0], [2, -1, -1], [-5, -2, 0]], "k_point": [0.188, 0.145, 0.25]}, "large": {"atoms": 320, "nearest_image_Å": 15.9}}}, "run_times": ["search of many r²SCAN relaxations, four at a time, in the small cell, 13 runs (96 to 97 atoms): 813 to 1,605 s each on 16 vCPUs (AMD EPYC).", "r²SCAN relaxation, in the main cell, 59 runs: 28 to 173 s each on 8 vCPUs (AMD EPYC, Intel Xeon).", "HSE06 band edges, in the primitive cell (8 atoms): 8 s on 32 vCPUs (AMD EPYC).", "r²SCAN band edges, in the primitive cell, 2 runs (8 atoms): 6 to 10 s each on 32 vCPUs (AMD EPYC).", "HSE06 relaxation, in the main cell, 24 runs: 5 to 21 s each on one H100.", "r²SCAN single point, in the main cell on 2×2×2 k-points, 31 runs: 23 to 83 s each on 16 vCPUs (AMD EPYC, Intel Xeon).", "r²SCAN single point, in the main cell, 12 runs: 19 to 51 s each on 8 vCPUs (AMD EPYC, Intel Xeon).", "r²SCAN relaxation, in the large cell: 31 s on 32 vCPUs (AMD EPYC).", "r²SCAN relaxation, in the large cell, 4 runs: 5 to 7 s each on one H100."]}